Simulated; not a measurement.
{"formula": "SnSe", "space_group": "Pnma", "property": "point defect", "of": {"defect": "Mn on Sn's site"}, "method": {"name": "HSE06 supercell at one k-point, with the atoms held where r²SCAN+rVV10 left them after a search in PBEsol, and corrected for its size", "program": "VASP 6.6.1, with our DFT code for the band gap and the permittivities, and pydefect 0.10.1 for the correction", "known_error": "Twelve levels of V to Ni in five semiconductors, none an oxide or halide, lay 0.2 eV too near the valence band on average and up to 0.75."}, "notes": ["Charges from +3 to −1 were calculated, in a supercell of 48 atoms whose images lie 10.0 Å apart. There, at one mean-value k-point, away from Γ, VASP relaxed 28 defect structures with PBEsol, and then, with r²SCAN+rVV10, the best at each charge that the defect held. A relaxation stops, often at its first step in the second functional, once it is predicted to gain under 4 meV more in the first or 8 meV in the second, and that gain is counted. One that runs out of steps may have up to 50 meV left. The size correction (after Kumagai and Oba) uses a static permittivity of 26 to 37 by axis.", "Where Mn has a partly filled d or f shell, its levels are less sure, since its structures and spins come from semilocal functionals, and a hybrid too can misplace such a shell.", "Only the nearest neighbours are listed, so longer bonds may be left out."], "caution": "The crystal's structure or ground state is in some doubt; see the notes after the results.", "values": {"host_band_gap_eV": 1.04, "stable_charges": [0], "transition_levels": []}, "structure": {"cell": {"a": 11.528, "b": 4.121, "c": 4.577}, "sites": [["Sn", "4c", 0.1179, 0.25, 0.1162], ["Se", "4c", 0.3536, 0.25, 0.0145]], "relaxed_in": "r²SCAN+rVV10", "starting_structure": "a calculated one from the Open Quantum Materials Database"}, "ground_state": {"method": "r²SCAN+rVV10", "program": "our DFT code", "energy_above_hull_meV_per_atom": 0, "magnetic_order": "none"}, "notes_on_the_results": {"notes": ["VASP then ran HSE06 on two of the defect's structures and on the perfect cell, with the atoms held. Those are the states that were stable in r²SCAN or might become so, with any other spin that lay lowest in PBEsol but that neither of the two could hold, and the hybrid hasn't tested any other charge. The valence-band top is the perfect cell's highest level, moved by r²SCAN's step from its k-point to the true top, and the gap of 1.0 eV is HSE06's by our DFT code. These values leave out spin–orbit coupling, which narrows the ground state's gap by 0.03 eV.", "The defect is neutral at every Fermi level, with no level found in the gap. No positive state was found to be stable in the gap. No negative state was found to be stable in the gap.", "Counting from the valence-band top, the study from r²SCAN+rVV10's energies, in the same gap, has no level in the gap.", "At a charge of 0, with five unpaired electrons and 97% of the atoms' spin on one Mn, it has 4 Se at 2.52 to 2.64 Å, where Sn had 3 Se at 2.77 Å, and lies 0.6 Å off the site, and one Se atom has moved 0.7 Å towards the defect's site.", "In HSE06 some of the charge is in a band at a charge of −1, so that state is left out.", "The remaining notes are on the crystal's structure and ground state.", "The crystal's relaxation began in space group Pmc2_1 with 8 atoms in the primitive cell, and ended within 0.03 Å of the higher symmetry of space group Pnma.", "At its size, the gap in r²SCAN+rVV10 is typically 20 to 40% too narrow, by our tests, and can be under half the real one."]}, "run_times": {"this_property": ["Our DFT code, r²SCAN single point, 2 runs (8 atoms): 8 s (48 k-points) and 13 s (192 k-points) on 4 vCPUs (AMD EPYC).", "Our DFT code, r²SCAN single point with band energies, 3 runs (8 atoms, 48 k-points): from 11 s (bands at 27 k-points) to 17 s (bands at 50 k-points) on 4 vCPUs (AMD EPYC), summing to 45 s.", "Our DFT code, HSE06 single point with band energies (8 atoms, 72 k-points, bands at 5 k-points): 94 s on 16 vCPUs (AMD EPYC).", "Our DFT code, r²SCAN single point with band energies (8 atoms, 96 k-points, bands at 4 k-points): 16 s on 4 vCPUs (Intel Xeon).", "Our DFT code, r²SCAN DFPT Γ-point phonons, permittivity and Born charges with their ground state (8 atoms, 100 k-points, 440-point k-mesh for the density and further k-points of its own for the field's response): 2.2 min on 16 vCPUs (AMD EPYC).", "pydefect, finite-size charge corrections, 29 runs: 1 to 3 s each on 4 vCPUs (AMD EPYC), summing to 65 s.", "Its runs, timed or not, include those on the perfect crystal, and the semilocal search for the defect's structures."]}}